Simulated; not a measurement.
{"formula": "Ge", "space_group": "Fd-3m", "property": "relaxed structure and ground state", "method": {"name": "r²SCANh", "program": "dft", "in_general": "The crystal is relaxed with density functional theory in a plane-wave PAW code, using r²SCANh, a hybrid of r²SCAN with a tenth of exact exchange, with spin. DFT starts from a learned potential's guess (PET-MAD or PET-OMat) where that lies near the starting structure, and from the starting structure too where the guess goes far. A few collinear magnetic orders are tried wherever a moment survives, and the relaxation keeps the starting symmetry unless such an order lowers it. All this is at 0 K, for perfectly ordered crystals, without zero-point energy, spin–orbit coupling, a Hubbard U or long-range dispersion forces. Here r²SCAN relaxes each crystal first and searches its magnetic orders. r²SCANh then relaxes it again on a coarser k-mesh, and its energy is corrected to the usual mesh by the change that r²SCAN shows between the two. That leaves an error of about 2 meV per atom in an insulator, and up to 20 in a metal. Where both functionals give a crystal no moments and a gap of over 0.15 eV, and r²SCAN shows that the coarser mesh displaces its structure, that is corrected in the same way."}, "values": {"volume_Å3_per_atom": 22.65, "density_g_per_cm3": 5.33, "formation_energy_eV_per_atom": -0.002, "band_gap_eV": 0.87, "least_direct_gap_eV": 0.88, "magnetic_order": "none"}, "structure": {"origin_choice": 2, "cell": {"a": 5.658}, "sites": [["Ge", "8a", 0.125, 0.125, 0.125]], "relaxed_in": "r²SCANh", "starting_structure": "a measured one from the Crystallography Open Database", "before_relaxation": {"space_group": "Fd-3m", "origin_choice": 2, "cell": {"a": 5.658}, "sites": [["Ge", "8a", 0.125, 0.125, 0.125]]}}, "measured": ["Measured at 298 K: a = 5.658 Å (Hom et al., Journal of Applied Crystallography, 1975; COD 9011999). The relaxed volume is the same."], "notes_on_the_results": {"notes": ["Relaxed Ge: space group Fd-3m, 2 atoms in the primitive cell, 22.65 Å³ per atom, 5.33 g/cm³", "Neighbours: Ge has 4 Ge at 2.45 Å [tetrahedron].", "Formation energy: −0.002 eV per atom, from Ge (space group Fd-3m).", "Magnetism: no moments.", "r²SCAN had relaxed the crystal to 22.82 Å³ per atom.", "Band gap (r²SCANh): 0.87 eV, indirect, from Γ to L. The least direct gap is 0.88 eV, at Γ. On this structure r²SCAN's gap is 0.44 eV, and direct."]}, "run_times": {"this_calculation": ["r²SCAN single point, 4 runs (2 atoms): from 1 s (9×9×9 k-mesh) to 3 s (1,024 k-points) on 4 vCPUs (Intel Xeon), summing to 7 s.", "r²SCAN relaxation (2 atoms, 7×7×7 k-mesh, 4 steps): 2 s on 4 vCPUs (Intel Xeon 6975P-C).", "r²SCANh relaxation (2 atoms, 6×6×6 k-mesh, 3 steps): 22 s on 16 vCPUs (Intel Xeon).", "r²SCAN single point with band energies, 3 runs (2 atoms, 8×8×8 k-mesh): from 1 s (bands at 96 k-points) to 3 s (bands at 19 k-points) on 4 vCPUs (Intel Xeon), summing to 5 s.", "r²SCANh single point (2 atoms, 7×7×7 k-mesh): 3 s on 16 vCPUs (Intel Xeon).", "r²SCANh single point with band energies (2 atoms, 7×7×7 k-mesh, bands at 3 k-points): 8 s on 16 vCPUs (Intel Xeon).", "Together these used 9.7 vCPU-minutes."]}}